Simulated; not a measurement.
{"formula": "EuIr4In2Ge4", "space_group": "I-42m", "property": "piezoelectric response", "method": {"name": "PBEsol+U (U = 8.8 eV on Eu), from the Berry phases and stresses of strained cells, the Born charges and the vibrations at Γ, at 0 K, in its magnetic order", "program": "dft", "known_error": "In our tests of r²SCAN on three crystals like wurtzite, d₃₃ was 2 to 20% from the measured one, and a soft crystal's coefficients, or those whose electrons' and atoms' parts largely cancel, can be much further off; none of those tests was on a magnet or was in PBEsol+U."}, "notes": ["The coefficients are the independent ones of one domain, in Voigt's notation, with x along a and y in the plane of a and b. e is for a held strain, and d for a free crystal. Both change sign in the inverted crystal.", "The remaining notes are on the crystal's structure and ground state.", "r²SCAN puts Eu's filled 4f levels too high, which narrows the gap of a compound of divalent Eu or closes it, and its volume can be 5% too small.", "In an intermetallic compound, boride, carbide or silicide of a transition metal, the gap in r²SCAN can be too wide as well as too narrow.", "r²SCAN can choose the wrong magnetic order, or give one to a crystal that really has none."], "caution": "Some of these results are doubtful; see the notes after them.", "values": {"largest_longitudinal_e_C_per_m2": 0.26, "largest_longitudinal_d_pC_per_N": 1.3, "largest_shear_d_pC_per_N": 3.5, "size_of_hydrostatic_d_pC_per_N": 0.0, "largest_longitudinal_g_mV_m_per_N": 3.9, "largest_thickness_coupling_k2_percent": 0.1, "largest_shear_thickness_coupling_k2_percent": 0.4, "largest_clamped_film_e31f_C_per_m2": 0.35, "largest_harvesting_figure_GPa": 0.35, "e_C_per_m2": {"e14": 0.35, "e36": -0.01}, "d_pC_per_N": {"d14": 3.5, "d36": -0.2}, "elastic_constants_GPa": {"C11": 260, "C12": 63.8, "C13": 111, "C33": 242, "C44": 97.6, "C66": 66.3}}, "structure": {"cell": {"a": 6.941, "c": 8.714}, "sites": [["Eu", "2a", 0, 0, 0], ["Ir", "8i", 0.1592, 0.1592, 0.3978], ["In", "4c", 0, 0.5, 0], ["Ge", "8i", 0.1817, 0.1817, 0.694]], "relaxed_in": "r²SCAN", "starting_structure": "a calculated one from the Materials Project"}, "ground_state": {"method": "r²SCAN", "program": "dft", "energy_above_hull_meV_per_atom": 0, "magnetic_order": "antiferromagnetic"}, "notes_on_the_results": {"notes": ["In r²SCAN the gap is under 0.3 eV, so the crystal was relaxed again in PBEsol+U, with a U of 8.8 eV on Eu. These results are for that crystal, and the structure that is given is the one from which it began. The new cell is 0.7% smaller, and its gap on the k-mesh is 0.18 eV. Part of any difference from a crystal whose values are in another functional is then the functional's.", "The longitudinal e is largest in size along (x, y, z) = (0.58, 0.58, 0.58), at +0.26 C/m². Of that, −0.32 comes from the electrons with the atoms held, and +0.58 from the atoms' shifts, to which the vibration at 157 cm⁻¹ (39% Ge, 31% Ir and 26% In, by kinetic energy) gives +0.37.", "A plate's most nearly longitudinal thickness vibration has a coupling k² of up to 0.1%, with the plate's normal along (x, y, z) = (0.60, 0.60, 0.52). Along it, the static permittivity with the cell held is 38.6, and the stiffness against stretching is 260 GPa. A shear thickness vibration's k² is up to 0.4%, with the normal along the lattice's [110]. Its motion is along (x, y, z) = (0.00, 0.00, 1.00), with an e of 0.35 C/m² in size and a stiffness at zero field of 97.6 GPa. The static permittivity along that normal is 39.5.", "In a film that its substrate holds in the plane, the transverse coefficient e₃₁,f, which is the charge on its faces for a stretch in the plane, is up to 0.35 C/m² in size, with the film's normal along (x, y, z) = (0.22, 0.93, 0.29). With that normal, e₃₁,f is −0.35 C/m² for a stretch along (x, y, z) = (0.71, 0.05, −0.70), against +0.21 for one across that. Of the −0.35, +0.23 comes from the electrons with the atoms held, and −0.58 from the atoms' shifts, to which the vibration at 157 cm⁻¹ (39% Ge, 31% Ir and 26% In, by kinetic energy) gives −0.48. The harvesting figure e₃₁,f²/ε is up to 0.35 GPa, with the normal along (x, y, z) = (0.26, 0.90, 0.36), where the film's relative permittivity is 39.1.", "In size, the largest longitudinal d is 1.3 pC/N, along (x, y, z) = (0.58, 0.58, 0.58). The largest voltage coefficient g of a plate with electrodes on its faces, which is d over the free crystal's permittivity, both along its normal, is 3.9 mV m/N, along (x, y, z) = (0.57, 0.57, 0.59). The largest shear coefficient of any cut is 3.5 pC/N in size, with the field along a, and the shear in the plane normal to the field. The crystal isn't polar, so an equal pressure on all sides gives no polarisation.", "Spin–orbit coupling closes the gap in r²SCAN, so these values, which leave it out, may be far off."]}, "run_times": {"this_property": ["PBEsol+U single point, 6 runs (22 atoms, spin-polarised): from 19 s (36 k-points) to 58 s (96 k-points) on 4 vCPUs (Intel Xeon), summing to 3.5 min.", "PBEsol+U search for the lowest filling of the orbitals, 2 runs (22 atoms, 8 k-points, spin-polarised, light settings): 8 to 23 s each on 4 vCPUs.", "PBEsol+U relaxation (22 atoms, 54 k-points, spin-polarised, 6 steps): 16 s on 16 vCPUs (AMD EPYC).", "PBEsol+U single point with band energies, 3 runs (22 atoms, 96 k-points, spin-polarised): from 22 s (bands at 39 k-points) to 35 s (bands at 18 k-points) on 16 vCPUs, summing to 91 s.", "PBEsol+U DFPT Γ-point phonons, permittivity and Born charges with their ground state (22 atoms, 96 k-points, further k-points of its own for the field's response, spin-polarised): 9.3 min on 16 vCPUs (Intel Xeon).", "PBEsol+U single point with Berry-phase polarisation, 5 runs (22 atoms, 294 k-points, spin-polarised): 21 to 85 s each on 16 vCPUs, summing to 4.7 min.", "Together these used 4.5 vCPU-hours."]}}